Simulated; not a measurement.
{"material": "amorphous Hf₅₂Zr₃₇Al₁₁ oxide", "family": "amorphous high-κ oxides", "design": {"base": "Hf", "second": "Al", "second_percent": 11, "third": "Zr", "third_percent": 37, "fourth": null, "fourth_percent": 0, "nitrogen": 0}, "nominal_atomic_percent": {"Al": 3.74, "Hf": 17.66, "O": 66.04, "Zr": 12.56}, "method": "One cell of this glass, which learned potentials quenched from the melt and DFT then relaxed. One cell's values scatter about the glass's. Springs kept the hot anions from pairing. So fast a quench leaves more disorder than a real glass has, and the composition may really crystallise or unmix. VASP then calculated the cells in r²SCAN+rVV10 at one k-point, without spin. A cell counts as relaxed if no force is over 0.15 eV/Å. A learned potential proposes how the ions follow a strain or a field, and directions in which it slides are pinned. That can leave one cell's modulus a fifth too high. The moduli are Voigt's averages, an upper bound. Neighbours are counted within 1.32 times the cation's usual distance to its three nearest anions, and their means are over the cations. The mean bond length averages each kind of bond's median. The formation energy is from the elements' crystals and molecules, whose runs had their own cutoff and k-meshes, with no correction. The electrons' responses are plain r²SCAN's. The spectrum is of independent electrons on a finer mesh, with the empty bands raised by HSE06's shift. Tauc's line is fitted where α is 30,000 to 200,000 per cm, and no gap is given where it ends well below the cells' lowest transitions. The index is at 633 nm, from ε∞ in a finite field, with that spectrum's dispersion.", "check_against_measurements": {"summary": "Against measurements on dense films and bulk glasses of oxides and oxynitrides, this method's mean error, and its root-mean-square error in a change, were: density 1% low and 5% (45 cases); Young's modulus 18% low and 21% (29 cases); index 1% high and 3% (34 cases); dielectric constant κ 3% low and 37% (76 cases); Tauc gap 13% low and 23% (31 cases, and 1 with no value). Over amorphous materials of all sorts, they were 1% high and 2% for 50 bond lengths, and 1% high and 13% for 53 coordination numbers. No formation energy or thermal conductivity was compared.", "properties": {"density": {"bar": "met", "least_change_taken_as_resolved": "12%"}, "Young's modulus": {"bar": "missed, with an error in a change of 21% (23% among films), against a bar of 11% and 64% for predicting no change", "least_change_taken_as_resolved": "26%"}, "refractive index": {"bar": "missed, with an error in a change of 4.1% among films, against a bar of 3.5% and 19% for predicting no change", "least_change_taken_as_resolved": "7%"}, "dielectric constant κ": {"bar": "missed, with an error in a change of 37% (45% among films), against a bar of 15% and 90% for predicting no change", "least_change_taken_as_resolved": "57%"}, "Tauc gap": {"bar": "missed, with an error in a change of 23%, against a bar of 9% and 39% for predicting no change", "least_change_taken_as_resolved": "26%"}, "mean bond length": {"bar": "missed, with an error in a change of 2.7% among films, against a bar of 2% and 22% for predicting no change", "least_change_taken_as_resolved": "4%"}, "mean coordination number": {"bar": "missed, with an error in a change of 13% (15% among films), against a bar of 10% and 69% for predicting no change", "least_change_taken_as_resolved": "17%"}}}, "known_limit": "In the comparison with measurements, five of nine films with much La or Zr had a calculated κ of 1.6 to 1.8 times the measured one, though two of LaLuO₃ had a third too little. So a rise in κ that comes from adding either may not be real.", "atoms_in_the_cell": {"Al": 4, "Hf": 18, "O": 68, "Zr": 13}, "density_g_per_cm3": 7.5, "youngs_modulus_gpa": 122.691, "mean_coordination": 6.286, "mean_bond_length_angstrom": 2.09, "formation_energy_ev_per_atom": -3.645, "static_dielectric_constant": 23.719, "refractive_index": 2.113, "tauc_gap_ev": 5.164, "bulk_modulus_gpa": 124.416, "shear_modulus_gpa": 45.93, "electronic_dielectric_constant": 4.327, "hse06_gap_between_levels_at_gamma_ev": 4.828, "failures": [], "structure_from_the_learned_potential": {"cubic_cell_side_angstrom": 10.742, "positions_angstrom": {"Al": [[5.76, 0.189, 1.547], [2.447, 2.066, 6.557], [9.591, 4.963, 3.501], [1.428, 2.772, 3.979]], "Hf": [[3.5, 5.204, 4.856], [1.041, 9.094, 0.997], [6.943, 5.021, 6.625], [8.629, 10.344, 0.891], [9.338, 6.213, 0.79], [6.587, 5.217, 3.273], [7.58, 2.921, 0.35], [7.752, 1.887, 7.554], [10.656, 2.859, 1.264], [1.963, 5.689, 1.382], [6.583, 8.011, 0.956], [5.427, 5.184, 10.389], [9.593, 7.978, 3.37], [2.312, 4.108, 9.215], [4.591, 6.92, 7.832], [9.886, 8.218, 8.55], [10.497, 0.567, 6.621], [7.349, 10.212, 4.643]], "O": [[10.157, 9.491, 10.285], [1.913, 3.491, 2.154], [4.368, 10.378, 8.45], [10.288, 9.864, 2.27], [3.191, 2.744, 10.42], [3.564, 8.187, 4.815], [8.421, 6.063, 2.638], [6.633, 6.098, 5.03], [9.566, 1.308, 0.292], [10.656, 4.922, 2.035], [10.708, 3.846, 4.456], [9.511, 0.738, 8.378], [9.541, 0.172, 4.736], [5.609, 7.0, 2.512], [7.182, 9.513, 10.386], [9.219, 4.248, 0.211], [3.974, 1.195, 6.068], [0.114, 9.412, 7.236], [4.899, 9.282, 1.391], [0.254, 7.29, 1.516], [0.102, 1.761, 3.067], [6.433, 4.213, 1.386], [2.06, 10.095, 5.629], [9.608, 6.447, 9.549], [8.576, 8.172, 1.384], [8.785, 2.849, 2.178], [0.827, 4.215, 7.736], [2.716, 7.778, 0.865], [2.314, 9.664, 2.528], [0.095, 6.967, 7.234], [8.148, 8.457, 4.506], [2.601, 3.475, 5.228], [3.365, 2.862, 7.896], [8.141, 4.15, 4.305], [5.563, 8.555, 6.964], [2.917, 6.227, 3.152], [6.482, 0.968, 8.836], [8.973, 4.968, 7.134], [3.785, 5.175, 0.775], [8.281, 3.144, 9.041], [1.885, 9.804, 9.983], [7.07, 1.08, 0.773], [0.476, 2.855, 9.906], [7.15, 10.037, 2.436], [6.272, 5.761, 8.364], [9.258, 2.244, 6.257], [0.489, 8.666, 4.335], [5.136, 7.867, 9.77], [3.001, 8.197, 7.46], [1.082, 5.269, 10.357], [6.441, 3.082, 6.602], [5.033, 3.953, 3.994], [4.359, 0.553, 0.16], [4.926, 1.424, 2.487], [5.782, 3.279, 9.867], [1.368, 1.171, 7.841], [1.342, 0.975, 0.872], [5.319, 10.333, 4.623], [10.093, 6.339, 4.506], [1.876, 6.087, 5.684], [1.042, 1.618, 5.41], [7.137, 6.31, 0.155], [7.098, 1.533, 4.262], [3.711, 5.518, 9.019], [8.109, 8.403, 7.995], [4.605, 5.556, 6.395], [2.622, 1.424, 3.512], [7.353, 10.725, 6.648]], "Zr": [[3.814, 9.362, 10.225], [4.591, 1.755, 9.132], [0.433, 0.768, 9.636], [1.028, 10.673, 3.824], [5.076, 1.89, 4.46], [9.882, 4.425, 8.988], [3.778, 8.077, 2.852], [6.627, 9.66, 8.318], [0.062, 5.228, 6.109], [9.049, 2.246, 4.174], [4.035, 9.807, 6.177], [1.443, 8.107, 6.095], [3.07, 1.793, 1.514]]}}, "structure_relaxed_by_dft": {"cubic_cell_side_angstrom": 10.739, "positions_angstrom": {"Al": [[5.759, 0.184, 1.531], [2.441, 2.077, 6.559], [9.58, 4.955, 3.499], [1.428, 2.78, 3.971]], "Hf": [[3.507, 5.204, 4.858], [1.039, 9.099, 1.003], [6.932, 5.033, 6.612], [8.628, 10.342, 0.892], [9.334, 6.209, 0.787], [6.584, 5.214, 3.26], [7.596, 2.915, 0.343], [7.752, 1.893, 7.543], [10.664, 2.859, 1.262], [1.949, 5.696, 1.393], [6.581, 8.009, 0.956], [5.427, 5.18, 10.387], [9.601, 7.964, 3.362], [2.306, 4.101, 9.223], [4.581, 6.913, 7.842], [9.904, 8.21, 8.552], [10.495, 0.567, 6.619], [7.345, 10.203, 4.637]], "O": [[10.155, 9.494, 10.289], [1.907, 3.49, 2.151], [4.36, 10.386, 8.45], [10.278, 9.861, 2.267], [3.187, 2.725, 10.413], [3.552, 8.196, 4.815], [8.422, 6.063, 2.642], [6.596, 6.108, 5.011], [9.564, 1.318, 0.299], [10.654, 4.924, 2.04], [10.699, 3.839, 4.444], [9.504, 0.73, 8.379], [9.545, 0.173, 4.733], [5.601, 6.984, 2.5], [7.172, 9.514, 10.381], [9.226, 4.245, 0.21], [3.963, 1.198, 6.074], [0.12, 9.409, 7.237], [4.897, 9.277, 1.39], [0.245, 7.294, 1.535], [0.11, 1.76, 3.067], [6.439, 4.209, 1.376], [2.049, 10.104, 5.636], [9.603, 6.45, 9.546], [8.57, 8.167, 1.379], [8.791, 2.868, 2.187], [0.828, 4.214, 7.74], [2.699, 7.776, 0.881], [2.311, 9.678, 2.526], [0.103, 6.957, 7.236], [8.153, 8.453, 4.499], [2.59, 3.484, 5.234], [3.362, 2.877, 7.891], [8.128, 4.153, 4.313], [5.559, 8.555, 6.979], [2.915, 6.223, 3.156], [6.489, 0.966, 8.82], [8.963, 4.97, 7.129], [3.767, 5.172, 0.76], [8.284, 3.133, 9.042], [1.883, 9.797, 9.983], [7.078, 1.076, 0.774], [0.483, 2.855, 9.909], [7.137, 10.021, 2.429], [6.271, 5.759, 8.366], [9.272, 2.245, 6.262], [0.495, 8.659, 4.329], [5.12, 7.837, 9.78], [2.998, 8.199, 7.473], [1.072, 5.274, 10.36], [6.44, 3.088, 6.597], [5.027, 3.948, 3.985], [4.377, 0.545, 0.157], [4.927, 1.406, 2.483], [5.785, 3.27, 9.868], [1.367, 1.182, 7.838], [1.338, 0.969, 0.873], [5.32, 10.335, 4.638], [10.09, 6.332, 4.506], [1.879, 6.084, 5.68], [1.041, 1.623, 5.404], [7.142, 6.305, 0.16], [7.1, 1.527, 4.253], [3.705, 5.508, 9.014], [8.134, 8.412, 7.981], [4.614, 5.55, 6.401], [2.636, 1.444, 3.515], [7.378, 10.728, 6.638]], "Zr": [[3.814, 9.354, 10.21], [4.594, 1.755, 9.121], [0.43, 0.767, 9.633], [1.025, 10.671, 3.829], [5.067, 1.883, 4.456], [9.877, 4.428, 8.983], [3.777, 8.077, 2.848], [6.648, 9.662, 8.309], [0.062, 5.219, 6.102], [9.049, 2.245, 4.173], [4.027, 9.81, 6.193], [1.445, 8.106, 6.093], [3.078, 1.787, 1.511]]}}, "run_times": ["melt and quench on the learned potential PET-MAD-S 1.6 (with VASP's single points, to correct its pressure), 6 runs (100 to 103 atoms): 7,286 to 9,114 s each on 4 vCPUs (AMD EPYC).", "r²SCAN+rVV10 relaxation in VASP, 6 runs (100 to 103 atoms): 406 to 693 s each on 16 vCPUs (AMD EPYC).", "r²SCAN response to a field in VASP, 4 runs (100 to 103 atoms): 987 to 2,273 s each on 16 vCPUs (AMD EPYC, Intel Xeon).", "r²SCAN+rVV10 force constants in VASP, 4 runs (100 to 103 atoms): 568 to 827 s each on 16 vCPUs (AMD EPYC, Intel Xeon).", "r²SCAN+rVV10 elastic constants in VASP, 5 runs (100 to 103 atoms): 753 to 1,236 s each on 16 vCPUs (AMD EPYC, Intel Xeon).", "HSE06 levels in VASP, 4 runs (100 to 103 atoms): 197 to 334 s each on 16 vCPUs (AMD EPYC, Intel Xeon).", "r²SCAN optical spectrum in VASP, 4 runs (100 to 103 atoms): 607 to 1,048 s each on 16 vCPUs (AMD EPYC).", "r²SCAN+rVV10 elastic constants in VASP, with no result: 1,311 s on 16 vCPUs (AMD EPYC)."]}